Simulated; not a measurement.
{"formula": "Tb2S3", "space_group": "Pnma", "property": "point defect", "of": {"defect": "Cr on Tb's site", "site": ["Tb", "4c", 0.1919, 0.25, 0.504]}, "method": {"name": "HSE06 supercell at one k-point, with the atoms held where r²SCAN left them after a search in PBEsol, and corrected for its size", "program": "VASP 6.6.1, with our DFT code for the band gap and the permittivities, and pydefect 0.10.1 for the correction", "known_error": "Twelve levels of V to Ni in five semiconductors, none an oxide or halide, lay 0.2 eV too near the valence band on average and up to 0.75."}, "notes": ["Only the nearest neighbours are listed, so longer bonds may be left out.", "The remaining notes are on the crystal's structure and ground state.", "Tb is calculated as trivalent, with its 4f electrons held in the core, so their moment and levels are left out. Its PAW file is pslibrary's, regenerated with an added f projector that was set by agreement with VASP."], "caution": "Some of these results are doubtful; see the notes after them.", "values": {"host_band_gap_eV": 1.32, "stable_charges": null, "transition_levels": [{"charges": "+2/0", "above_valence_band_eV": null, "below_conduction_band_eV": null}, {"charges": "0/-1", "above_valence_band_eV": null, "below_conduction_band_eV": null}]}, "structure": {"cell": {"a": 10.676, "b": 3.886, "c": 10.503}, "sites": [["Tb", "4c", 0.01, 0.25, 0.1866], ["Tb", "4c", 0.1919, 0.25, 0.504], ["S", "4c", 0.1193, 0.25, 0.9444], ["S", "4c", 0.2724, 0.25, 0.1961], ["S", "4c", 0.454, 0.25, 0.8731]], "relaxed_in": "r²SCAN", "starting_structure": "a calculated one from the Materials Project"}, "ground_state": {"method": "r²SCAN", "program": "our DFT code", "energy_above_hull_meV_per_atom": 0, "magnetic_order_without_4f_moments": "none"}, "notes_on_the_results": {"notes": ["Charges from +3 to −1 were calculated, in a supercell of 60 atoms whose images lie 10.5 Å apart. There, at one mean-value k-point, away from Γ, VASP relaxed 31 defect structures with PBEsol, and then, with r²SCAN, the best at each charge that the defect held. A relaxation stops, often at its first step in the second functional, once it is predicted to gain under 4 meV more in the first or 8 meV in the second, and that gain is counted. One that runs out of steps may have up to 50 meV left. The size correction (after Kumagai and Oba) uses a static permittivity of 16.9 to 18.4 by axis. Of two sites it is on the one that is lowest at a charge of +3, by 0.03 eV in PBEsol. Its other charges were started only there, and on another site its levels may differ.", "VASP then ran HSE06 on three of the defect's structures and on the perfect cell, with the atoms held. Those are the states that were stable in r²SCAN or might become so, with any other spin that lay lowest in PBEsol but that neither of the two could hold, and the hybrid hasn't tested any other charge. The valence-band top is the perfect cell's highest level, moved by r²SCAN's step from its k-point to the true top, and the gap of 1.3 eV is HSE06's by our DFT code. The 4f electrons of Tb are held in the core, so any band edge, level or trapping that they would bring is left out.", "As the Fermi level rises through the gap, the defect's charge seems to go from +2 to 0, then −1. (+2/0) isn't settled: at a charge of +1, a further electron may well be held like the one before it, but this method can't show by how much. Whatever that state's energy, the charges +2 and 0 cross 0.38 eV above the valence-band top and 0.94 eV below the conduction-band bottom. The charge of 0 may not be stable at all, since the state at a charge of +1 may lie lower. (0/−1) isn't settled, and came out 1.12 eV above the valence-band top and 0.20 eV below the conduction-band bottom.", "Counting from the valence-band top, the study from r²SCAN's energies, in the same gap, has (+2/0) unsettled at 0.33 eV. Not all of that study's levels are settled.", "At a charge of +2, with three unpaired electrons and 90% of the atoms' spin on one Cr, it has 5 S at 2.33 to 2.56 Å, where Tb had 8 S at 2.83 to 3.35 Å (of which 3 S are now 3.37 to 3.72 Å away), and lies 0.7 Å off the site, and one S atom has moved 1.1 Å towards the defect's site, and two S have formed a bond of 2.09 Å. At a charge of 0, with three unpaired electrons and 91% of the atoms' spin on one Cr, it has 5 S at 2.32 to 2.68 Å, where Tb had 8 S at 2.83 to 3.35 Å (of which 3 S are now 3.38 to 3.96 Å away), and lies 0.6 Å off the site. At a charge of −1, with four unpaired electrons and 95% of the atoms' spin on one Cr, it has 5 S at 2.48 to 2.85 Å, where Tb had 8 S at 2.83 to 3.35 Å (of which 3 S are now 3.36 to 3.99 Å away), and lies 0.6 Å off the site.", "At a charge of −1 at least one starting structure didn't settle, or rearranged the whole cell, and is left out. Where Cr has a partly filled d or f shell, its levels are less sure, since its structures and spins come from semilocal functionals, and a hybrid too can misplace such a shell.", "The remaining notes are on the crystal's structure and ground state.", "At its size, the gap in r²SCAN is typically 20 to 40% too narrow, by our tests, and can be under half the real one."]}, "run_times": {"this_property": ["Our DFT code, r²SCAN single point (20 atoms, 24 k-points): 10 s on 4 vCPUs (AMD EPYC).", "Our DFT code, HSE06 single point (20 atoms, 32 k-points): 84 s on 32 vCPUs (AMD EPYC).", "Our DFT code, r²SCAN single point with band energies (20 atoms, 48 k-points, bands at 4 k-points): 20 s on 4 vCPUs (AMD EPYC).", "Our DFT code, r²SCAN DFPT Γ-point phonons, permittivity and Born charges with their ground state (20 atoms, 72 k-points, 432-point k-mesh for the field's response in a reduced basis): 13 min on 16 vCPUs (AMD EPYC).", "pydefect, finite-size charge corrections, 31 runs: 2 to 3 s each on 4 vCPUs, summing to 78 s.", "Its runs, timed or not, include those on the perfect crystal, and the semilocal search for the defect's structures."]}}